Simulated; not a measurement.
{"series": "Exchange of Cl in IrCl3 with a co-reactant, in the gas", "what_changes": "the co-reactant", "about": "These values are gathered from the members' own records, and the series may have further members that aren't given here. A pair of members is compared in the methods that have both. The methods disagree on it if two put it in opposite orders, each by more than any stated margin, and it's otherwise too close to tell if one is within that margin. Signs are counted likewise. A percentage is null where the mean size is within the margin. Agreement between methods doesn't show that they're right.", "quantities": [{"quantity": "the reaction's enthalpy at 298 K, in kJ/mol", "methods_and_checks": ["Single points, in Gaussian bases, on PBE0-D3(BJ) structures, with shared vibrational and spin–orbit terms. CCSD(T) is in a triple-zeta basis, with MP2's correction to quadruple zeta. A member may never have been made. The check that follows covers only the members that are marked as within it. On 30 measured exchange enthalpies (nearly all the mean, per ligand, of replacing all of a centre's halides, methyls or hydrides with HF or water), ωB97M-V is off by a mean of 5 kJ/mol (11%), and passes the marks that were set beforehand."], "members": [{"member": "H2, which leaves H on the centre and gives H–Cl", "note": "The DFT code warned of IrCl3 in CCSD(T) (reference not lowest), so that method's value is less sure. The DFT code warned of IrHCl2 in CCSD(T) (reference not lowest), so that method's value is less sure.", "ωB97M-V": -31.7, "PBE0-D3(BJ)": -26.4, "r²SCAN-D4": -16.0, "ωB97M(2)": -27.5, "CCSD(T)": -34.6}, {"member": "SiH4, which leaves H on the centre and gives SiH3–Cl", "note": "The DFT code warned of IrCl3 in CCSD(T) (reference not lowest), so that method's value is less sure. The DFT code warned of IrHCl2 in CCSD(T) (reference not lowest), so that method's value is less sure.", "ωB97M-V": -105.6, "PBE0-D3(BJ)": -98.2, "r²SCAN-D4": -93.4, "ωB97M(2)": -99.5, "CCSD(T)": -107.3}, {"member": "NH3, which leaves NH2 on the centre and gives H–Cl", "note": "The DFT code warned of IrCl3 in CCSD(T) (reference not lowest), so that method's value is less sure. Its own record has more doubts.", "ωB97M-V": -6.6, "PBE0-D3(BJ)": -4.4, "r²SCAN-D4": 3.1, "ωB97M(2)": -21.2, "CCSD(T)": -20.3}], "agreement": {"margin": 4.0, "all methods": {"on_each_member's_sign": {"agree": 2, "disagree": 0, "too_close_to_tell": 1}, "on_each_pair's_order": {"agree": 3, "disagree": 0}}, "PBE0-D3(BJ) against ωB97M-V": {"on_each_member's_sign": {"agree": 3, "disagree": 0}, "on_each_pair's_order": {"agree": 3, "disagree": 0}, "mean_difference": 4.97, "mean_absolute_difference_as_percent_of_the_mean_size": 10.4, "mean_absolute_difference_in_changes_between_members_as_percent_of_their_mean_size": 5.3}, "r²SCAN-D4 against ωB97M-V": {"on_each_member's_sign": {"agree": 2, "disagree": 0, "too_close_to_tell": 1}, "on_each_pair's_order": {"agree": 3, "disagree": 0}, "mean_difference": 12.5, "mean_absolute_difference_as_percent_of_the_mean_size": 26.1, "mean_absolute_difference_in_changes_between_members_as_percent_of_their_mean_size": 6.1}, "ωB97M(2) against ωB97M-V": {"on_each_member's_sign": {"agree": 3, "disagree": 0}, "on_each_pair's_order": {"agree": 3, "disagree": 0}, "mean_difference": -1.43, "mean_absolute_difference_as_percent_of_the_mean_size": 17.3, "mean_absolute_difference_in_changes_between_members_as_percent_of_their_mean_size": 20.9}, "CCSD(T) against ωB97M-V": {"on_each_member's_sign": {"agree": 3, "disagree": 0}, "on_each_pair's_order": {"agree": 3, "disagree": 0}, "mean_difference": -6.1, "mean_absolute_difference_as_percent_of_the_mean_size": 12.7, "mean_absolute_difference_in_changes_between_members_as_percent_of_their_mean_size": 12.1}}}, {"quantity": "the saddle point's enthalpy over the separate reactants at 298 K, in kJ/mol", "methods_and_checks": ["Single points, in Gaussian bases, on PBE0-D3(BJ) structures, with shared vibrational and spin–orbit terms. CCSD(T) is in a triple-zeta basis, with MP2's correction to quadruple zeta. A member may never have been made. The check that follows covers only the members that are marked as within it. A check on 9 measured activation energies (of β-hydride elimination from alkyls of B, Al and Ga, and of the decay of SiH4, Si2H6 and GeH4) missed its marks, as only 5 gave a saddle in PBE0. With ωB97M-V added for such saddles, 9 of the same cases give one, and ωB97M-V is off by a mean of 10 kJ/mol (6.3%), and most on Si2H6, whose saddle lies under its products. Its changes between like molecules are 83% off, and too few are clear for a verdict. Any complex of the two reactants isn't calculated here. Where a Lewis acid meets a base such as NH3 or H2O, the barrier from their complex can be higher by 100 kJ/mol or more."], "members": [{"member": "H2, which leaves H on the centre and gives H–Cl", "note": "PBE0-D3(BJ) gave no saddle here that could be followed down to both sides, so for this barrier the structures and vibrations of the saddle and the reactants are ωB97M-V's. Oxidative addition followed by reductive elimination, a common path on a centre with d electrons to spare, wasn't searched. The DFT code warned of IrCl3 in CCSD(T) (reference not lowest), so that method's value is less sure. Its own record has more doubts.", "ωB97M-V": 33.1, "PBE0-D3(BJ)": 22.0, "r²SCAN-D4": 22.6, "ωB97M(2)": 34.6, "CCSD(T)": 37.5}, {"member": "NH3, which leaves NH2 on the centre and gives H–Cl", "note": "The saddle is a triplet, and leads to products of that spin or to their complex. Reaching the singlet product needs a change of spin, and a saddle in that spin may lie lower. The DFT code warned of IrCl3 in CCSD(T) (reference not lowest), so that method's value is less sure. CCSD(T) is unsure for the saddle, whose T1 diagnostic is 0.056.", "ωB97M-V": 2.8, "PBE0-D3(BJ)": 4.0, "r²SCAN-D4": 4.0, "ωB97M(2)": 0.8, "CCSD(T)": 8.8}], "agreement": {"margin": 4.0, "all methods": {"on_each_member's_sign": {"agree": 1, "disagree": 0, "too_close_to_tell": 1}, "on_each_pair's_order": {"agree": 1, "disagree": 0}}, "PBE0-D3(BJ) against ωB97M-V": {"on_each_member's_sign": {"agree": 1, "disagree": 0, "too_close_to_tell": 1}, "on_each_pair's_order": {"agree": 1, "disagree": 0}, "mean_difference": -4.95, "mean_absolute_difference_as_percent_of_the_mean_size": 34.3, "mean_absolute_difference_in_changes_between_members_as_percent_of_their_mean_size": 40.6}, "r²SCAN-D4 against ωB97M-V": {"on_each_member's_sign": {"agree": 1, "disagree": 0, "too_close_to_tell": 1}, "on_each_pair's_order": {"agree": 1, "disagree": 0}, "mean_difference": -4.65, "mean_absolute_difference_as_percent_of_the_mean_size": 32.6, "mean_absolute_difference_in_changes_between_members_as_percent_of_their_mean_size": 38.6}, "ωB97M(2) against ωB97M-V": {"on_each_member's_sign": {"agree": 1, "disagree": 0, "too_close_to_tell": 1}, "on_each_pair's_order": {"agree": 1, "disagree": 0}, "mean_difference": -0.25, "mean_absolute_difference_as_percent_of_the_mean_size": 9.7, "mean_absolute_difference_in_changes_between_members_as_percent_of_their_mean_size": 11.6}, "CCSD(T) against ωB97M-V": {"on_each_member's_sign": {"agree": 1, "disagree": 0, "too_close_to_tell": 1}, "on_each_pair's_order": {"agree": 1, "disagree": 0}, "mean_difference": 5.2, "mean_absolute_difference_as_percent_of_the_mean_size": 29.0, "mean_absolute_difference_in_changes_between_members_as_percent_of_their_mean_size": 5.3}}}]}